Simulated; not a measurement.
{"formula": "Pr2Ir3Ge5", "space_group": "Ibam", "property": "electric field gradients and quadrupole couplings", "method": {"name": "r²SCAN", "program": "our DFT code", "known_error": "These runs use's own PAW data, which differ from the ground state's."}, "notes": ["The gradients are for atoms at rest. Vzz is the tensor's principal value of largest size. A coupling is the size of eQVzz/h, for the isotope's tabulated quadrupole moment Q (Stone, IAEA, INDC(NDS)-0833, 2021). A site's number counts its element's sites in the structure's order.", "Spin–orbit coupling is left out, which can move the gradients at and beside Ir. In our tests it moved some heavy elements' by next to nothing, and Bi's in Bi₂Se₃ by over half.", "In our tests on five metals of lanthanides with 4f in the core, each relaxed in both codes, our DFT code's and VASP's gradients at atoms other than the lanthanide and Pt differed by up to a quarter, and small ones and their asymmetries by more.", "Any hyperfine field from the 4f moments of Pr is left out.", "The remaining notes are on the crystal's structure and ground state.", "Pr is calculated as trivalent, with its 4f electrons held in the core, so their moment and levels are left out. Its PAW file is pslibrary's, regenerated with an added f projector that was set by agreement with VASP.", "The ground state's values with spin–orbit coupling are our DFT code's without it, plus the changes that VASP finds in r²SCAN, since our DFT code can't add it with our PAW files that hold 4f electrons in the core."], "caution": "Some of these results are doubtful; see the notes after them.", "values": {"sites": {"Pr": {"Vzz_1e21_V_per_m2": null}, "Ir1": {"Vzz_1e21_V_per_m2": -18.5, "asymmetry": 0.65, "Vzz_axis": "along a", "isotope": "191Ir", "quadrupole_coupling_size_MHz": 365, "highest_NQR_line_MHz": 195}, "Ir2": {"Vzz_1e21_V_per_m2": -6.22, "asymmetry": 0.45, "Vzz_axis": "at 38° to its shortest bond (to Ge)", "isotope": "191Ir", "quadrupole_coupling_size_MHz": 123, "highest_NQR_line_MHz": 63.4}, "Ge1": {"Vzz_1e21_V_per_m2": 5.81, "asymmetry": 0.07, "isotope": "73Ge", "quadrupole_coupling_size_MHz": 27.5, "highest_NQR_line_MHz": 4.59}, "Ge2": {"Vzz_1e21_V_per_m2": -8.97, "asymmetry": 0.96, "isotope": "73Ge", "quadrupole_coupling_size_MHz": 42.5, "highest_NQR_line_MHz": 6.53}, "Ge3": {"Vzz_1e21_V_per_m2": -9.91, "asymmetry": 0.19, "isotope": "73Ge", "quadrupole_coupling_size_MHz": 47.0, "highest_NQR_line_MHz": 7.81}}}, "structure": {"cell": {"a": 10.222, "b": 11.949, "c": 6.114}, "sites": [["Pr", "8j", 0.2296, 0.3682, 0], ["Ir", "4a", 0, 0, 0.25], ["Ir", "8j", 0.1102, 0.6405, 0], ["Ge", "4b", 0.5, 0, 0.25], ["Ge", "8g", 0, 0.2267, 0.25], ["Ge", "8j", 0.158, 0.1011, 0]], "relaxed_in": "r²SCAN", "starting_structure": "a calculated one from the Materials Project"}, "ground_state": {"method": "r²SCAN", "program": "our DFT code", "energy_above_hull_meV_per_atom": 0, "magnetic_order_without_4f_moments": "none"}, "notes_on_the_results": {"notes": ["In 10²¹ V/m², Vzz comes out as −4.08 (asymmetry 0.58) at Pr. That isn't given as a value, since the 4f electrons are frozen as a round shell, which leaves out their own gradient.", "By Löwdin's projections in our DFT code, Ir1's d orbitals hold 8.06 electrons, and dxy + dx²−y² − (dxz + dyz)/2 − dz² is −0.10, with z along the axis of Vzz; Ir2's d orbitals hold 8.10 electrons, and dxy + dx²−y² − (dxz + dyz)/2 − dz² is +0.05, with z along the axis of Vzz. These counts move charge from anions to cations, so they compare only between sites with like neighbours, and to about 0.03 electron. A positive imbalance makes Vzz more positive, but uneven p orbitals, which aren't counted, often outweigh it.", "The gradient at Ir1 and Ir2 is less sure than the known error says.", "At Ge1, Ge2 and Ge3, a coarser mesh of k-points may change the gradient by up to a quarter, or by 0.04 × 10²¹ V/m² where it is small.", "Where the asymmetry is near 1, Vzz's sign and axis say little."]}, "run_times": {"this_property": ["Our DFT code, r²SCAN single point with electric field gradients (20 atoms, 540 k-points): 2.1 min on 4 vCPUs (Intel Xeon).", "Our DFT code, r²SCAN single point with electric field gradients on a coarser k-mesh as a check (20 atoms, 288 k-points): 3.3 min on 4 vCPUs (Intel Xeon).", "Our DFT code, r²SCAN single point (20 atoms, 288 k-points): 38 s on 16 vCPUs (AMD EPYC).", "Together these used 32 vCPU-minutes."]}}